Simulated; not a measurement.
{"film": "amorphous In–Hf–Zn oxide (In:Hf:Zn = 3:1:2)", "defect": "one added H", "series": "Added H atoms in amorphous In–Hf–Zn oxide (In:Hf:Zn = 3:1:2), from site to site", "method": "Plane-wave PAW DFT in our DFT code, at the one k-point (¼, ¼, ¼) and at the film's own fixed lattice. r²SCAN found the structures, with the middle of a smooth cutoff at 330 eV in the searches and then at 540 eV. HSE06, DD-PBE0 and HISS are single points at those structures, at 510 eV. DD-PBE0 has 1/ε∞ = 0.251 of exact exchange, by the film's calculated ε∞, and HISS is a double range-separated hybrid. An even number of electrons was relaxed without spin, and then tested for a lower magnetic state in r²SCAN, but in the hybrids only at saddles with a narrow gap. \"HSE06, relaxed\" is no single point, but has each structure converged again in HSE06. At each charge DFT relaxed starting structures about the site, and for a full shell that stayed there a learned potential proposed more. The lowest form at the site was taken, which needn't be the lowest in the cell. Where hops were searched, it then settled, step by step, into any lower minimum that it reaches with its electrons kept, either over less than 0.2 eV or, if that minimum is no hop away, by a way no higher than its lowest hop. Values are for the settled form unless they say otherwise. H was searched throughout one sphere, of radius 3.5 Å about an O, so its forms lie at different places. At +1 it's a hydroxyl. At −1 it was searched as H⁻ on metal, and separately as a hydroxyl beside two electrons that metals trap within 4.2 Å of the H, and a level takes the lower of those in each method unless it says otherwise. That second search mostly began by drawing two metals together as the O between them made way, or by making room for a lone pair on any Sn, Sb or Ge. It had no learned potential, hops or settling, so how fast its form arises is unknown, and charge 0 wasn't started from it. A hop moves an O or H by over 1.5 Å to another site, or changes what an H is bonded to. It keeps any trapped electrons at every minimum and saddle on its way, and in r²SCAN has a barrier back of at least 0.15 eV. Its barrier is r²SCAN's highest saddle over the start, with no zero-point energy or correction for images. Where it has several, those within 0.1 eV of that one were tested too, and some lower ones, as where its prefactor is large. Its rate adds the waiting time over any of them that lengthens the wait by a quarter or more in some method. An untested one may still be the slowest. A rate is along that one way, and counts no time in any minimum but the start. A hop's end may fall further. A single hop may be undone, so these aren't the activation energies of diffusion. Climbing-image nudged elastic bands (NEBs) ran towards the likeliest neighbouring minima. A saddle was sought at each hump, and any that converged was relaxed down both sides, until saddles, or NEBs with no hump, joined the two ends, or a few rounds had run. The lowest hops found are given, with each sort of end in turn. Rates are from harmonic transition-state theory with quantum modes and no thermal expansion, times Skodje and Truhlar's tunnelling factor for a parabolic barrier. A prefactor is one saddle's rate divided by exp(−barrier/kT), so it includes the zero-point energy, which the barrier leaves out. Every method's rate has r²SCAN's prefactor, in which any other mode within 15 cm⁻¹ of zero counts as 15. The modes are the whole cell's, at the lower cutoff. Structures and charges are r²SCAN's. A metal counts as bonded to O and to H within 2.65 and 2.45 Å for In, 2.75 and 2.45 Å for Hf and 2.5 and 2.25 Å for Zn. A bond to O is broken or made if it passes that by 0.15 Å on both sides. Coordinates are in Å from the O, the vacant site, the H or the middle of two H.", "film's_making": "The film is modelled by 6 cubic and periodic cells of 145 atoms, with no surface and no hydrogen of their own. They're fully oxidised (In at +3, Hf at +4, Zn at +2), so no cation dopes them, and they have no carriers. A learned potential cooled each from a melt, at 30 K/ps from 1,900 to 700 K, at no pressure. Its cations began mixed at random, and cells so small can't show whether they would separate. 1 more of this film's cells was dropped for beginning to crystallise. r²SCAN relaxed the cells to zero pressure, though a cube keeps a shear stress, mostly of 1 to 2 GPa, and aged them: it put a vacancy (neutral, and +2) or a proton at each O, or a hydride beside each metal atom, relaxed, undid that and relaxed again, and kept forms that were over 0.04 eV lower with no O–O or metal–metal bond. A wider search can still find lower ones. A sputtered or ALD film isn't made so, and its structure may differ.", "known_errors": "A random sample of defects was repeated, across some tens of amorphous oxides of In or Sn with various other cations. At the same structures, 55 r²SCAN barriers differed in VASP by 0.04 eV (root mean square; 5% of their mean). Against the RPA at the same structures, 227 barriers differed by 14% of their mean in r²SCAN, 8% in HSE06, 7% in DD-PBE0 and 18% in HISS (root mean squares). On average r²SCAN's were 7% lower, and HISS's 7% higher. The following tests are of the same methods in amorphous In–Ga–Zn oxides, and not in this film. At 34 sites r²SCAN's search was repeated with twice the effort and another seed. Of their 50 lowest barriers, 37 stayed within 0.05 eV. The rest moved by a median of 24%, and three several-fold, mostly as the defect began in another form. At the full cutoff and with opposite finite differences, 12 hops' r²SCAN prefactors moved by 0.08 of a decade (root mean square; 20%), but the harmonic approximation itself wasn't tested. Converged again in cells eight times as large, in r²SCAN at the lower cutoff, 61 barriers moved by 0.10 eV (root mean square; 12% of their mean), and most where the defect rearranges the film widely. Nine more had saddles whose filled level lay over r²SCAN's conduction edge or within 0.3 eV of it, and at least four of those ionised. Even with their electrons kept at the defect, the nine fell by 25% on average (17% in HSE06 at those structures), and two by over 75%. ", "lab_check": "Nothing that this method gives for defects in this film has been checked against measurements. Against six measured amorphous oxides with Sn or Mg, HSE06's gaps were on average 31% too narrow, and HISS's and DD-PBE0's 12 and 15% off (root mean squares). What follows is of the same method in oxides of In, Ga and Zn alone. We found no measurement of single hops in a film, or of H⁻'s, so only H⁺'s long-range diffusion was tested. For H⁺ in crystalline In₂O₃, HSE06's diffusivity at 450 °C was 6 times the measured one, within our bar of 30 times, but its activation energy was 44% (0.21 eV) too high, which misses our bar of 25%. In amorphous InGaZnO₄, HSE06's diffusivity (a geometric mean of eight cells) was off from four measured ones by a factor of 12 (from the logarithms' root mean square), within the bar of 30, being about 12 times too low at 100 °C and 19 times too high at 400. Its activation energy was 54% (0.44 eV) over the slope through those four, which misses the bar of 25%, and the other methods' were 46 to 68% over. The search was widened after the first comparison, in which HSE06 had a factor of 14 and 61%. The four are from one study, by way of a later paper's figure, of films rich in H whose ratio we took to be 1:1:1, and don't lie on one line: deuterium's slope up to 200 °C is 0.89 eV, and H's from 300 °C is 1.29. In crystalline ZnO, where we set no bar as measured slopes disagree, HSE06's diffusivity at 300 °C was about 85 times two measured ones, which traps may lower. Models of films' anneals and transistors' drift that were built on like calculations have missed their tests against measurements.", "cell": {"atoms": "In30 Hf10 Zn20 O85", "side_Å": 12.29, "film's_density_g/cm³": 7.16}, "site": "cell 3, site 84, an O that was chosen at random, apart from its cell's others", "charges": [{"charge": "+1", "start": {"hydrogen_is": "a hydroxyl", "hydrogen": [{"nearest_O_Å": 1.009, "next_O_Å": 1.54, "between_those_O_Å": 2.54, "nearest_O's_metals": "Hf at 2.10 Å (6 O), In at 2.32 Å (6 O), In at 2.38 Å (6 O)", "Bader_charge_e": 0.61}]}, "search": "28 relaxations at neighbouring places, 47 NEBs and 52 saddles", "hops": [{"hop": "the proton moves to another O", "saddles_on_the_way": 4, "at_the_highest": "H turns on its O", "H_moves_Å": [4.44], "film's_change": {"furthest_move": "O by 0.56 Å", "move_over_0.5_Å": "1 O", "bonds_broken": "1 In–O", "bonds_made": "2 In–O and 1 Zn–O"}, "saddle": {"its_unstable_mode_moves_most": "H", "hydrogen": [{"nearest_O_Å": 0.969, "next_O_Å": 2.03, "between_those_O_Å": 2.69, "nearest_O's_metals": "Zn at 2.02 Å (4 O), In at 2.26 Å (6 O), In at 2.33 Å (5 O)", "Bader_charge_e": 0.58}], "atoms_within_3.5_Å_of_the_moving_H_xyz": "H 0.00 0.00 0.00; O 0.00 0.84 0.48; O -0.07 -0.14 -2.02; O -0.97 -1.89 0.55; In -1.84 -0.64 -1.11; Zn 0.89 0.37 2.24; O 2.27 -0.85 -0.52; In 2.10 1.25 -0.43; In -1.78 1.69 1.58; O 1.17 -1.46 2.40; O -3.02 0.08 0.69; In 1.44 -2.70 0.73; In 1.35 -1.56 -2.37; O 2.35 1.52 1.66; In -0.76 2.51 -2.04; O 1.29 2.66 -1.60; O -2.41 1.07 -2.23; O -2.01 2.80 -0.30; Hf -2.31 -1.55 2.10", "imaginary_wavenumber_cm⁻¹": 268}, "end": {"hydrogen_is": "a hydroxyl", "hydrogen": [{"nearest_O_Å": 0.967, "next_O_Å": 2.29, "between_those_O_Å": 3.24, "nearest_O's_metals": "In at 2.10 Å (6 O), In at 2.14 Å (6 O)", "Bader_charge_e": 0.55}]}, "end_over_the_start_eV": {"r²SCAN": -0.37, "HSE06": -0.34, "DD-PBE0": -0.34, "HISS": -0.31, "HSE06, relaxed": -0.33}, "barrier_eV": {"r²SCAN": 0.54, "HSE06": 0.58, "DD-PBE0": 0.57, "HISS": 0.61, "HSE06, relaxed": 0.58}, "barrier's_range_across_methods": {"eV": 0.07, "percent_of_their_mean": 12}, "zero-point_change_eV": -0.04, "rates": {"100 °C": {"prefactor_THz": 46.0, "log10_of_the_rate_per_second": {"r²SCAN": 6.3, "HSE06": 5.8, "DD-PBE0": 5.9, "HISS": 5.4, "HSE06, relaxed": 5.8}, "range_in_decades": 0.9, "H's_rate_over_D's": 1.0}, "250 °C": {"prefactor_THz": 49.0, "log10_of_the_rate_per_second": {"r²SCAN": 8.5, "HSE06": 8.1, "DD-PBE0": 8.2, "HISS": 7.8, "HSE06, relaxed": 8.1}, "range_in_decades": 0.7, "H's_rate_over_D's": 1.0}, "400 °C": {"prefactor_THz": 53.0, "log10_of_the_rate_per_second": {"r²SCAN": 9.7, "HSE06": 9.4, "DD-PBE0": 9.4, "HISS": 9.2, "HSE06, relaxed": 9.4}, "range_in_decades": 0.5, "H's_rate_over_D's": 1.1}}}, {"hop": "the proton moves to another O", "saddles_on_the_way": 4, "at_the_highest": "H turns on its O", "H_moves_Å": [3.76], "film's_change": {"furthest_move": "Zn by 0.74 Å", "move_over_0.5_Å": "1 Zn and 2 O", "bonds_broken": "1 In–O and 1 Zn–O", "bonds_made": "3 In–O"}, "saddle": {"its_unstable_mode_moves_most": "H", "hydrogen": [{"nearest_O_Å": 0.988, "next_O_Å": 1.67, "between_those_O_Å": 2.55, "nearest_O's_metals": "Zn at 2.00 Å (4 O), In at 2.15 Å (6 O), In at 2.29 Å (6 O)", "Bader_charge_e": 0.58}], "atoms_within_3.5_Å_of_the_moving_H_xyz": "H 0.00 0.00 0.00; O -0.36 -0.07 0.92; O 0.11 -0.72 -1.51; In -1.62 -1.36 -0.51; In 2.20 0.45 -0.24; O 1.13 1.96 -1.02; Zn 0.84 -0.40 2.48; In -0.86 1.87 -1.67; O 2.31 -1.63 -0.14; In -1.91 0.93 2.04; O -2.11 2.06 0.11; O -2.36 0.24 -1.78; O 2.26 0.78 1.87; O -0.95 -2.80 1.13; In 1.38 -2.30 -1.98; O -3.10 -0.78 1.12", "imaginary_wavenumber_cm⁻¹": 146}, "end": {"hydrogen_is": "a hydroxyl", "hydrogen": [{"nearest_O_Å": 0.985, "next_O_Å": 1.86, "between_those_O_Å": 2.77, "nearest_O's_metals": "Zn at 2.07 Å (4 O), In at 2.17 Å (6 O), In at 2.19 Å (6 O)", "Bader_charge_e": 0.59}]}, "end_over_the_start_eV": {"r²SCAN": 0.07, "HSE06": 0.16, "DD-PBE0": 0.16, "HISS": 0.16, "HSE06, relaxed": 0.15}, "barrier_eV": {"r²SCAN": 0.56, "HSE06": 0.6, "DD-PBE0": 0.59, "HISS": 0.56, "HSE06, relaxed": 0.59}, "barrier's_range_across_methods": {"eV": 0.04, "percent_of_their_mean": 7}, "zero-point_change_eV": -0.02, "other_saddles_that_slow_it": [{"over_r²SCAN's_highest_eV": {"r²SCAN": -0.02, "HSE06": -0.01, "DD-PBE0": -0.02, "HISS": 0.06}, "imaginary_wavenumber_cm⁻¹": 268, "zero-point_change_eV": -0.04, "prefactor_THz": {"100 °C": 46.0, "250 °C": 49.0, "400 °C": 53.0}}], "rates": {"100 °C": {"prefactor_THz": 58.0, "log10_of_the_rate_per_second": {"r²SCAN": 5.9, "HSE06": 5.5, "DD-PBE0": 5.5, "HISS": 5.3, "HSE06, relaxed": 5.6}, "range_in_decades": 0.6, "H's_rate_over_D's": 1.0}, "250 °C": {"prefactor_THz": 62.0, "log10_of_the_rate_per_second": {"r²SCAN": 8.1, "HSE06": 7.8, "DD-PBE0": 7.8, "HISS": 7.7, "HSE06, relaxed": 7.8}, "range_in_decades": 0.4, "H's_rate_over_D's": 1.0}, "400 °C": {"prefactor_THz": 66.0, "log10_of_the_rate_per_second": {"r²SCAN": 9.3, "HSE06": 9.1, "DD-PBE0": 9.1, "HISS": 9.0, "HSE06, relaxed": 9.1}, "range_in_decades": 0.3, "H's_rate_over_D's": 1.0}}, "notes": ["Its rates, and H's over D's (in r²SCAN), count the other saddle given too, while the barrier and the prefactor beside them are those of r²SCAN's highest alone. A height over it is from single points at both saddles, as the search left them, with spin tested only at a narrow gap. Relaxed HSE06 takes HSE06's."]}, {"hop": "the proton moves to another O", "saddles_on_the_way": 1, "H_moves_Å": [2.69], "film's_change": {"furthest_move": "O by 1.03 Å", "move_over_0.5_Å": "2 O", "bonds_broken": "1 In–O", "bonds_made": "1 In–O and 1 Zn–O"}, "saddle": {"its_unstable_mode_moves_most": "H", "hydrogen": [{"nearest_O_Å": 1.223, "next_O_Å": 1.23, "between_those_O_Å": 2.4, "nearest_O's_metals": "Hf at 2.04 Å (6 O), Zn at 2.18 Å (5 O), In at 2.21 Å (5 O)", "Bader_charge_e": 0.6}], "atoms_within_3.5_Å_of_the_moving_H_xyz": "H 0.00 0.00 0.00; O -0.99 0.70 0.17; O 1.14 -0.28 -0.34; Zn 0.70 1.57 -0.89; In 1.55 -1.28 1.44; O -0.82 -0.86 -2.20; Hf -2.35 -0.45 -0.83; O -0.08 -0.63 2.50; In -0.75 2.25 1.73; In 1.42 -1.56 -2.10; O -2.66 -1.34 0.95; O -0.22 3.24 -0.07; O -0.31 2.00 -2.54", "imaginary_wavenumber_cm⁻¹": 954}, "end": {"hydrogen_is": "a hydroxyl", "hydrogen": [{"nearest_O_Å": 1.025, "next_O_Å": 1.52, "between_those_O_Å": 2.54, "nearest_O's_metals": "Zn at 2.11 Å (5 O), Hf at 2.12 Å (6 O), In at 2.28 Å (5 O)", "Bader_charge_e": 0.62}]}, "end_over_the_start_eV": {"r²SCAN": -0.11, "HSE06": -0.08, "DD-PBE0": -0.09, "HISS": -0.06, "HSE06, relaxed": -0.09}, "barrier_eV": {"r²SCAN": 0.59, "HSE06": 0.63, "DD-PBE0": 0.63, "HISS": 0.7, "HSE06, relaxed": 0.63}, "barrier's_range_across_methods": {"eV": 0.11, "percent_of_their_mean": 17}, "zero-point_change_eV": -0.11, "rates": {"100 °C": {"prefactor_THz": 320.0, "log10_of_the_rate_per_second": {"r²SCAN": 6.5, "HSE06": 6.0, "DD-PBE0": 6.0, "HISS": 5.1, "HSE06, relaxed": 6.0}, "range_in_decades": 1.5, "H's_rate_over_D's": 4.0}, "250 °C": {"prefactor_THz": 100.0, "log10_of_the_rate_per_second": {"r²SCAN": 8.3, "HSE06": 8.0, "DD-PBE0": 7.9, "HISS": 7.3, "HSE06, relaxed": 7.9}, "range_in_decades": 1.0, "H's_rate_over_D's": 2.6}, "400 °C": {"prefactor_THz": 60.0, "log10_of_the_rate_per_second": {"r²SCAN": 9.4, "HSE06": 9.1, "DD-PBE0": 9.1, "HISS": 8.6, "HSE06, relaxed": 9.1}, "range_in_decades": 0.8, "H's_rate_over_D's": 2.1}}}], "notes": ["It also shifts to and from a neighbouring place, over less than 0.2 eV and with too low a barrier back to count as a hop."]}, {"charge": "−1", "start": {"hydrogen_is": "H on metal", "hydrogen": [{"nearest_O_Å": 2.48, "its_metals": "In at 1.87 Å (5 O), In at 1.88 Å (4 O)", "Bader_charge_e": -0.43}]}, "search": "43 relaxations at neighbouring places, 20 NEBs and 30 saddles", "hops": [{"hop": "from H on metal to a hydroxyl", "saddles_on_the_way": 1, "H_moves_Å": [2.2], "film's_change": {"furthest_move": "Zn by 0.86 Å", "move_over_0.5_Å": "1 Zn", "bonds_broken": "1 In–O and 1 Zn–O", "bonds_made": "2 Zn–O"}, "saddle": {"its_unstable_mode_moves_most": "H", "hydrogen": [{"nearest_O_Å": 1.467, "its_metals": "In at 2.09 Å (4 O), In at 2.15 Å (4 O)", "Bader_charge_e": -0.1}], "atoms_within_3.5_Å_of_the_moving_H_xyz": "H 0.00 0.00 0.00; O 0.43 -0.02 -1.40; In -1.95 0.01 0.75; In 1.02 1.03 1.59; Zn 1.26 -1.86 -1.13; In -0.04 2.08 -1.51; O -2.14 1.31 -0.91; O 0.03 2.62 0.56; O -1.36 -1.99 1.58; O 2.86 1.32 0.56; O 1.08 -3.05 0.37; O 0.89 -0.41 3.13; In 0.72 -2.34 2.35; O 3.07 -0.98 -1.33", "imaginary_wavenumber_cm⁻¹": 1238}, "end": {"hydrogen_is": "a hydroxyl", "hydrogen": [{"nearest_O_Å": 0.966, "next_O_Å": 2.27, "between_those_O_Å": 2.64, "nearest_O's_metals": "In at 2.10 Å (6 O), In at 2.30 Å (6 O), In at 2.37 Å (6 O)", "Bader_charge_e": 0.56}], "trapped_electrons": {"of_the_highest_filled_level": "In with 4 O has 18% (and gains 0.57 e), In with 4 O has 16% (and gains 0.54 e)", "closest_of_those_metals": "In–In at 2.99 Å, against 3.49 in the perfect film"}}, "end_over_the_start_eV": {"r²SCAN": -0.15, "HSE06": -0.28, "DD-PBE0": -0.27, "HISS": -0.19, "HSE06, relaxed": -0.29}, "barrier_eV": {"r²SCAN": 0.82, "HSE06": 0.88, "DD-PBE0": 0.9, "HISS": 1.18, "HSE06, relaxed": 0.89}, "barrier's_range_across_methods": {"eV": 0.35, "percent_of_their_mean": 38}, "zero-point_change_eV": -0.1, "rates": {"100 °C": {"prefactor_THz": 300.0, "log10_of_the_rate_per_second": {"r²SCAN": 3.4, "HSE06": 2.5, "DD-PBE0": 2.3, "HISS": -1.4, "HSE06, relaxed": 2.4}, "range_in_decades": 4.8, "H's_rate_over_D's": 3.9}, "250 °C": {"prefactor_THz": 86.0, "log10_of_the_rate_per_second": {"r²SCAN": 6.0, "HSE06": 5.4, "DD-PBE0": 5.2, "HISS": 2.6, "HSE06, relaxed": 5.4}, "range_in_decades": 3.4, "H's_rate_over_D's": 2.2}, "400 °C": {"prefactor_THz": 53.0, "log10_of_the_rate_per_second": {"r²SCAN": 7.6, "HSE06": 7.1, "DD-PBE0": 7.0, "HISS": 4.9, "HSE06, relaxed": 7.1}, "range_in_decades": 2.6, "H's_rate_over_D's": 1.8}}}, {"hop": "H moves among the metals", "saddles_on_the_way": 1, "at_the_highest": "a rearrangement on the way", "H_moves_Å": [2.24], "film's_change": {"furthest_move": "O by 1.54 Å", "move_over_0.5_Å": "14 O and 4 Zn", "bonds_broken": "5 In–O, 1 Hf–O and 6 Zn–O", "bonds_made": "3 In–O, 1 Hf–O and 5 Zn–O"}, "saddle": {"its_unstable_mode_moves_most": "O", "hydrogen": [{"nearest_O_Å": 2.489, "its_metals": "In at 1.78 Å (4 O), In at 2.18 Å (5 O)", "Bader_charge_e": -0.42}], "moving_O's_metals": "In at 2.16 Å (6 O), In at 2.31 Å (6 O), In at 2.33 Å (6 O), Hf at 2.54 Å (7 O)", "atoms_within_3.5_Å_of_the_moving_O_xyz": "O 0.00 0.00 0.00; In -1.35 1.44 -0.89; In 1.88 -1.15 0.69; In -1.22 -0.65 1.88; Hf -1.12 -1.85 -1.34; O 1.27 -1.88 -1.31; O -2.37 0.86 0.89; O -1.45 -2.22 0.63; O -1.79 -0.19 -2.21; O 0.68 -1.10 2.60; H 2.66 0.93 -0.95; In 2.10 2.10 0.28; O 2.53 0.58 1.81; O 0.47 2.61 1.75", "imaginary_wavenumber_cm⁻¹": 76}, "end": {"hydrogen_is": "H on metal", "hydrogen": [{"nearest_O_Å": 2.656, "its_metals": "In at 1.83 Å (5 O), In at 1.86 Å (5 O)", "Bader_charge_e": -0.44}]}, "end_over_the_start_eV": {"r²SCAN": 0.48, "HSE06": 0.49, "DD-PBE0": 0.49, "HISS": 0.41, "HSE06, relaxed": 0.48}, "barrier_eV": {"r²SCAN": 0.99, "HSE06": 1.08, "DD-PBE0": 1.08, "HISS": 1.2, "HSE06, relaxed": 1.07}, "barrier's_range_across_methods": {"eV": 0.21, "percent_of_their_mean": 19}, "zero-point_change_eV": -0.06, "rates": {"100 °C": {"prefactor_THz": 200.0, "log10_of_the_rate_per_second": {"r²SCAN": 1.0, "HSE06": -0.3, "DD-PBE0": -0.3, "HISS": -1.8, "HSE06, relaxed": -0.2}, "range_in_decades": 2.8, "H's_rate_over_D's": 1.0}, "250 °C": {"prefactor_THz": 170.0, "log10_of_the_rate_per_second": {"r²SCAN": 4.7, "HSE06": 3.8, "DD-PBE0": 3.8, "HISS": 2.7, "HSE06, relaxed": 3.9}, "range_in_decades": 2.0, "H's_rate_over_D's": 1.0}, "400 °C": {"prefactor_THz": 160.0, "log10_of_the_rate_per_second": {"r²SCAN": 6.8, "HSE06": 6.1, "DD-PBE0": 6.1, "HISS": 5.2, "HSE06, relaxed": 6.2}, "range_in_decades": 1.5, "H's_rate_over_D's": 1.0}}}]}], "note_on_the_runs": "A run of rough relaxations has up to four, with the time of all and the steps of the longest.", "run_times": ["rough r²SCAN relaxations of a search, in our DFT code, 20 runs (146 atoms): 193 to 2,702 s each on 4 vCPUs (AMD EPYC, Intel Xeon).", "rough r²SCAN bands, with their saddles and descents, in our DFT code, 67 runs (146 atoms): 337 to 6,973 s each on 4 vCPUs (AMD EPYC, Intel Xeon).", "r²SCAN saddle search and single point, in our DFT code, 5 runs (146 atoms): 255 to 357 s each on 8 vCPUs (AMD EPYC).", "single points in HSE06, DD-PBE0, HISS, with the search for lower states, in our DFT code, 10 runs (146 atoms): 46 to 69 s each on one H100.", "HSE06 saddle search and single point, in our DFT code, 5 runs (146 atoms): 30 to 47 s each on one H100.", "r²SCAN relaxation and single point, in our DFT code, 5 runs (146 atoms): 191 to 422 s each on 8 vCPUs (AMD EPYC, Intel Xeon).", "HSE06 relaxation and single point, in our DFT code, 5 runs (146 atoms): 26 to 35 s each on one H100.", "the whole cell's rough r²SCAN force constants, by finite differences, in our DFT code, 6 runs (146 atoms): 3,539 to 8,674 s each on 16 vCPUs (AMD EPYC, Intel Xeon).", "the whole cell's rough r²SCAN force constants, by finite differences, in our DFT code, 2 runs (146 atoms): 170 to 200 s each on one H100.", "single points in r²SCAN, HSE06, DD-PBE0, HISS, with the search for lower states, in our DFT code, 3 runs (146 atoms): 54 to 73 s each on one H100."]}